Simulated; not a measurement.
{"formula": "SrMgB2O5", "space_group": "P2_1/c", "property": "point defect", "of": {"defect": "interstitial H"}, "method": {"name": "HSE06 supercell at one k-point, with the atoms held where r²SCAN left them after a search in PBEsol, and corrected for its size", "program": "VASP 6.6.1, with our DFT code for the band gap and the permittivities, and pydefect 0.10.1 for the correction", "known_error": "Hydrogen's levels were 0.09 eV from measured ones on average in eight semiconductors, though in wide gaps it came out deep where a shallow state is also seen."}, "notes": ["Charges from +1 to −1 were calculated, in a supercell of 144 atoms whose images lie 12.4 Å apart. There, at one mean-value k-point, away from Γ, VASP relaxed ten defect structures with PBEsol, and then, with r²SCAN, the best at each charge that the defect held. A relaxation stops, often at its first step in the second functional, once it is predicted to gain under 4 meV more in the first or 8 meV in the second, and that gain is counted. One that runs out of steps may have up to 50 meV left. The size correction (after Kumagai and Oba) uses a static permittivity of 6.9 to 9.0 by axis.", "Only its likeliest places were calculated, so a lower one may have been missed. Only the nearest neighbours are listed, so longer bonds may be left out.", "The remaining notes are on the crystal's structure and ground state.", "The gap in r²SCAN is typically 20 to 30% too narrow, by our tests."], "caution": "Some of these results are doubtful; see the notes after them.", "structure": {"cell": {"a": 6.466, "b": 5.333, "c": 12.036, "beta": 102.59}, "sites": [["Sr", "4e", 0.1852, 0.1097, 0.1905], ["Mg", "4e", 0.347, 0.5857, 0.3945], ["B", "4e", 0.183, 0.0904, 0.4325], ["B", "4e", 0.3558, 0.6334, 0.1172], ["O", "4e", 0.1281, 0.1817, 0.8845], ["O", "4e", 0.1514, 0.6226, 0.8699], ["O", "4e", 0.2849, 0.082, 0.5493], ["O", "4e", 0.3774, 0.6036, 0.2303], ["O", "4e", 0.3978, 0.6493, 0.5666]], "relaxed_in": "r²SCAN", "starting_structure": "a calculated one from the Materials Project"}, "values": {"host_band_gap_eV": 6.62, "stable_charges": [1, -1], "transition_levels": [{"charges": "+1/-1", "above_valence_band_eV": 3.79, "below_conduction_band_eV": 2.83}]}, "ground_state": {"method": "r²SCAN", "program": "our DFT code", "energy_above_hull_meV_per_atom": 0, "magnetic_order": "none"}, "notes_on_the_results": {"notes": ["VASP then ran HSE06 on three of the defect's structures and on the perfect cell, with the atoms held. Those are the states that were stable in r²SCAN or might become so, and the hybrid hasn't tested any other charge. The valence-band top is the perfect cell's highest level, moved by r²SCAN's step from its k-point to the true top, and the gap of 6.6 eV is HSE06's by our DFT code.", "As the Fermi level rises through the gap, the defect's charge goes from +1 to −1. (+1/−1) lies 3.79 eV above the valence-band top and 2.83 eV below the conduction-band bottom. It takes more than one electron at once (negative U), and there the charge 0 lies 1.40 eV higher.", "Counting from the valence-band top, the study from r²SCAN's energies, in the same gap, has (+1/−1) at 3.72 eV.", "At a charge of +1, it has 1 O at 0.99 Å. At a charge of −1, it has 1 B at 1.27 Å.", "HSE06 often makes so wide a gap too narrow, by a few tenths of an eV or, in the widest, by over 2 eV, so levels may lie further from one edge or both than is given, and one just inside the true gap may be missed."]}, "run_times": {"this_property": ["Our DFT code, r²SCAN single point (36 atoms, 24 k-points): 11 s on 4 vCPUs (AMD EPYC).", "Our DFT code, HSE06 single point with band energies (36 atoms, 12 k-points, bands at 2 k-points): 89 s on 16 vCPUs (AMD EPYC).", "Our DFT code, r²SCAN single point with band energies (36 atoms, 60 k-points, bands at 4 k-points): 10 s on 16 vCPUs (AMD EPYC).", "Our DFT code, r²SCAN DFPT Γ-point phonons, permittivity and Born charges with their ground state (36 atoms, 24 k-points, further k-points of its own for the field's response): 1.8 min on 16 vCPUs (AMD EPYC).", "pydefect, finite-size charge corrections, 12 runs: 2 to 3 s each on 4 vCPUs (AMD EPYC), summing to 26 s.", "Its runs, timed or not, include those on the perfect crystal, and the semilocal search for the defect's structures."]}}